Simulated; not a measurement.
{"formula": "FeP", "space_group": "Pnma", "property": "magnetic ground state among collinear orders", "method": {"name": "r²SCAN", "program": "dft", "known_error": "On metals of V to Ni other than oxides and halides in our tests, it told rightly whether a magnet has a net moment or is an antiferromagnet in 82 of 96, made strong magnets' net moments 14% too large on average, and gave moments to 13 of 22 that have no magnetic order."}, "notes": ["The moments are spins alone, and a site's is that within a sphere whose radius is about 0.4 of its atom's shortest bond.", "r²SCAN can give a metal moments that are too large, or that the real one lacks, and can choose the wrong order."], "caution": "Some of these results are doubtful; see the notes after them.", "values": {"magnetic_order": "antiferromagnetic", "kind_of_order_is_decided_in_this_method": true, "net_moment_μB_per_formula_unit": 0.0, "site_moments_μB": {"Fe": [1.17, -1.17]}, "list_of_orders": [{"order": "the ground state's order (spins opposed in all of the Fe–Fe pairs at 2.62 Å and all at 2.75 Å)", "energy_meV_per_magnetic_atom": -69}, {"order": "spins opposed in half of the Fe–Fe pairs at 2.62 Å and none at 2.75 Å", "energy_meV_per_magnetic_atom": -42}, {"order": "spins opposed in none of the Fe–Fe pairs at 2.62 Å and all at 2.75 Å (0.8 μB on Fe)", "energy_meV_per_magnetic_atom": -40}, {"order": "spins opposed in half of the Fe–Fe pairs at 2.62 Å and half at 2.75 Å (0.5 to 1.1 μB on Fe)", "energy_meV_per_magnetic_atom": -35}, {"order": "parallel spins (0.5 μB on Fe)", "energy_meV_per_magnetic_atom": 0}]}, "structure": {"cell": {"a": 5.164, "b": 3.058, "c": 5.743}, "sites": [["Fe", "4c", 0.0002, 0.25, 0.2022], ["P", "4c", 0.1924, 0.25, 0.5682]], "relaxed_in": "r²SCAN", "starting_structure": "a calculated one from the Materials Project"}, "measured": ["The measured magnetic order is antiferromagnetic, in a double helix, at 7.5 K, by neutron scattering, on a single crystal (Sukhanov et al., arXiv:2201.10358, 2022).", "The measured ordered moment of its Fe atoms is about 0.4 μB, by neutron diffraction (quoted by Sukhanov et al., arXiv:2201.10358, 2022).", "A real order can be non-collinear, or repeat over a longer distance than any of the few arrangements that are calculated.", "An ordered moment that is measured by neutrons includes the orbital part, and in an antiferromagnet is lowered by zero-point fluctuations of the spins, while a calculated one is the spin within a sphere."], "ground_state": {"method": "r²SCAN", "program": "dft", "energy_above_hull_meV_per_atom": 0}, "notes_on_the_results": {"notes": ["By their coarse meshes of k-points, the list's energies can be several meV off.", "Spins are opposed in all of the Fe–Fe pairs at 2.64 Å and in all at 2.78 Å. The spins form alternating (101) layers, 1.6 to 2.3 Å apart.", "This is the lowest state found from 20 collinear starts. The list's distances and energies, per Fe, are from rougher runs with fewer k-points, on the structure relaxed from parallel spins. With the two compared states relaxed and with the full k-points, this state lies 74 meV per Fe below parallel spins. The list leaves out further states, from −31 up."]}}